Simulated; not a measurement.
{"material": "amorphous SiO₂/largely crystalline HfO₂ with an oxide layer of 50% Hg and 50% Sn", "family": "dipole layers between amorphous silica and largely crystalline hafnia", "design": {"dopant": "Hg", "codopant": "Sn", "share": 50}, "added_cations_1e14_per_cm2": {"Hg": 3.63, "Sn": 3.63}, "method": "Learned potentials made this structure. NEP89 quenched the two films, and PET-MAD relaxed them, and then, with every mass set to 25 u, melted the middle of the stack at 5000 K, held it at 3200 K for 4.5 ps, cooled it to 1400 K in 9 ps and then to 100 K, and relaxed it. r²SCAN in our DFT code at 500 eV (PAW, Γ point, dipole correction) then relaxed it for up to 12 steps, towards 0.12 eV/Å. Atoms tagged 0 stayed where the potentials put them, and those tagged 2 moved as one body. The undoped stacks' and crystalline oxides' values were calculated beforehand in our DFT code, with the same PAW files. A threshold shift is the vacuum step of a blank, which is the same stack with a layer of HfO₂, less this stack's.", "check_against_measurements": {"summary": "This method missed its check against measured shifts twice. At first, against the stack with no layer, only three of La, Al, Y, Mg and Sc had the right sign, where four were asked. The blank was brought in after that, and Ti, Ta, Sr and three lanthanides were tried, the last with Y standing in for them in the melt. Differences between layers were then 0.32 V off (root mean square), where 0.25 was allowed and predicting no change gives 0.44. Against the blank, ten of the 11 shifts were too negative, and two of the three measured as positive weren't reproduced. The most negative shift was about twice the largest reported for it, and for the four new elements with negative measured shifts, differences were no better than predicting none. So the check supports a large change's direction, and not its size. Most measured doses are unknown, and two values are inferred from abstracts. The other elements, and the gap, thickness and energy, are unchecked.", "properties": {"threshold shift": {"bar": "missed, with differences between layers 0.32 V off, where 0.25 was allowed and predicting no change gives 0.44, and two of three measured positive shifts not reproduced", "least_change_taken_as_resolved": "0.75 V"}}}, "limits": "There is no silicon channel, gate metal or fixed charge, and the layer was put at the interface by hand. The potentials have no explicit long-range electrostatics. PET-MAD's energies favour large dipoles more than r²SCAN's do, so it probably exaggerates differences between layers. The slab's free faces can set its gap. The melt's height is fixed by an assumed volume for each oxide, which the added thickness mostly repeats.", "zero_of_the_shifts": "The blank only adds HfO₂ to HfO₂, which should shift nothing, yet its vacuum step lies 0.26 ± 0.05 V from that of the stack with no layer, for an unknown cause. So the zero of these shifts is unsure by about that much, and those from the blank were mostly more negative than the measured ones.", "cells": 104, "threshold_shift_V": {"mean": -0.387, "standard_error": 0.074}, "added_thickness_angstrom": {"mean": 2.672, "standard_error": 0.026}, "slab_gap_r2SCAN_plus_HSE06_opening_eV": {"mean": 3.079, "standard_error": 0.081}, "energy_per_cation_from_crystalline_oxide_eV": {"mean": 0.333, "standard_error": 0.04}, "single_cells_shifts_V": [-0.41, -0.22, -0.23, -0.84, 0.27, 0.37, -0.1, -3.1, -0.3, 0.21, -0.84, 0.24, 0.52, -1.46, 0.34, -0.42, -0.32, 0.49, -1.34, 0.5, -1.0, -0.57, -0.16, -0.69, 0.07, -1.39, -0.14, -0.61, -0.77, -0.64, -0.89, 0.68, -0.11, -0.16, -0.17, 0.37, 0.64, 0.38, 0.2, 0.12, -0.1, -0.28, -0.25, -1.09, 0.49, -0.4, -0.19, -0.61, 1.05, 0.65, -0.64, 0.13, -0.13, -0.36, -0.94, -0.46, 0.64, -1.37, -1.02, 0.01, -2.8, -0.51, -0.28, 0.59, -2.17, -0.33, -1.28, -2.33, -0.47, -0.2, -0.41, -0.83, 0.6, -0.72, -0.08, 0.5, 0.21, -1.51, -0.57, -0.92, -0.68, -1.39, -0.08, 0.68, -0.09, -0.6, -0.05, -1.74, -2.04, -0.39, -0.83, 0.19, 0.31, -0.27, -1.21, 0.5, -0.18, -0.65, -0.17, 0.22, -0.64, -0.68, -0.3, -0.26], "report": "Means over 104 cells, each ± its standard error. Learned potentials melted, quenched and relaxed them, and r²SCAN relaxed their middles further.\nLeft out: 19 because the gap was under 0.2 eV; 5 because an atom of the melt reached an outer face.\nThreshold shift from the blank: −0.39 ± 0.07 V. Single cells scatter by 0.75 V, with quartiles of −0.70, −0.28 and +0.14 V.\nThat is a dipole of −0.14 ± 0.03 D for each added cation, counted positive where the hafnia's side is positive.\nFrom the stack with no layer, the shift would be −0.13 ± 0.08 V. The check against measurements didn't settle which zero is better.\nFormal ionic charges on the same atoms, with no electronic screening, would give −2.19 ± 0.41 V from the blank.\nIn 4 of the cells, HSE06 at fixed atoms moves the shift by −0.05 ± 0.02 V. That isn't included.\nNo measured shift was compared for Hg.\nNo measured shift was compared for Sn.\nHg: effective coordination number 2.5, with Hg–O bonds of 2.09 Å. Of its oxygens, 41% also bind Si and 49% Hf. Its depths have a standard deviation of 1.8 Å.\nSn: effective coordination number 4.9, with Sn–O bonds of 2.03 Å. Of its oxygens, 29% also bind Si and 62% Hf. Its depths have a standard deviation of 1.9 Å.\nAgainst the stack with no layer, Si–O–Si bridges change by −1.2 ± 0.2 a cell, and oxygens on just one Si by +2.5 ± 0.5. Against the blank, whose HfO₂ itself opens about two bridges, they change by +0.8 ± 0.2 and −1.6 ± 0.4.\nCells with an O–O bond: 6.\nThickness added to the stack with no layer: +2.67 ± 0.03 Å. The melt was held 2.65 Å taller, by an assumed 36.5 Å³ for each added cation with its oxygen, so this thickness mostly repeats an input.\nGap of the whole slab: 3.08 ± 0.08 eV, against 5.08 in the blank. It is r²SCAN's mean of 2.03 eV, plus the 1.05 eV that HSE06 adds in 4 of the cells.\nIn r²SCAN the highest filled state lies 90% on O, 5% on Hg, with 31% in the two unmelted outer layers. In r²SCAN the lowest empty state lies 53% on O, 31% on Hg, 10% on Sn, with 1% in the two unmelted outer layers. A state's shares are as our DFT code divides it among the atoms, and another division would give other shares.\nEnergy to take in a cation from HgO (space group 154, relaxed in r²SCAN in VASP) and SnO₂ (space group 136, relaxed in r²SCAN in VASP): +0.33 ± 0.04 eV. It includes what the fast quench leaves in the glass.\nr²SCAN's root mean square force on the melted atoms was 0.26 eV/Å before it relaxed them. The largest force left in a cell has a median of 0.12 eV/Å, and is at most 2.45.", "run_times": ["melt and quench of 2 cells with the learned potential PET-MAD, 64 runs (164 atoms): 2,399 to 5,592 s each on 4 vCPUs (AMD EPYC, Intel Xeon).", "r²SCAN relaxation in our DFT code, 123 runs (164 atoms): 128 to 1,615 s each on 16 vCPUs (AMD EPYC, Intel Xeon).", "HSE06 single point in our DFT code, 4 runs (164 atoms): 412 to 1,012 s each on 16 vCPUs (AMD EPYC, Intel Xeon)."]}